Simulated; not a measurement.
{"molecule": "GeEt4", "what": "The cross section and rate for the ionisation of tetraethylgermane by electrons, with its polarisability, in the gas", "formula": "C8H20Ge", "ligands": {"Et": "ethyl"}, "about": "Each species is calculated as one molecule in vacuum, in its lowest form found. Molecules are chosen to fill series, and some have never been made.", "series": ["The ions of MEt4, in the gas", "The ions of GeEt3X, in the gas", "The ions of GeX4, in the gas", "The ions of GeH₄₋ₙEtₙ, in the gas", "The ions of GeMe₄₋ₙEtₙ, in the gas", "The ions of GeEtₙ, in the gas", "The ions of GeEt₄₋ₙClₙ, in the gas"], "method": {"structure": "The lowest form found of the neutral, a singlet, from starts that the learned potential OrbMol-v2 proposed. It was relaxed in ωB97X-D3(BJ), in PySCF.", "cross_section": "The binary-encounter-Bethe (BEB) model of Kim and Rudd (Phys. Rev. A 50, 3954), a formula with no fitted constant, on the binding and kinetic energies of Hartree–Fock orbitals from PySCF 2.15.1. Those are in def2-TZVP. The level with the largest share (97%) of the orbital that ωB97X-D3(BJ)'s ion lacks is moved to ωB97M-V's vertical ionisation energy, as is any that lies above that, and the others keep Hartree–Fock's energies, which are often too deep. The rates depend strongly on those levels, so they're rougher than the peak. It's the total over all the ions that a collision gives, but leaves out excitation followed by autoionisation. Orbitals of like energies are listed together. Atoms beyond Ne have that basis uncontracted, and SBKJC core potentials, after Huo and Kim (Chem. Phys. Lett. 319, 576). Ionisation from those cores is left out.", "on_G₀W₀'s_levels": "The same sum, on ωB97X-D3(BJ)'s orbitals in that basis, with their binding energies from PySCF's G₀W₀ (density-fitted, by analytic continuation), and with no level moved. Each estimates a band of the photoelectron spectrum, without spin–orbit coupling, though beyond about 20 eV a real band often breaks up into satellites. Levels that DFT puts deeper than 40 eV only keep DFT's energies, and are marked so. A level's make-up is Löwdin's, in the free atoms' orbitals.", "dipole_and_polarisability": "ωB97M-V without its VV10 term, in PySCF, with all electrons in x2c-TZVPPall and diffuse functions. The polarisability is the electronic part alone, from the dipole in small static fields."}, "checks_against_measurements": ["On 13 measured peak cross sections of main-group molecules (etchants, CO2 and halides of Si, Ga, Ge and Sn), BEB on Hartree–Fock's levels is off by a mean of 1.54 Å² (20.6%), and it misses the limits that were set beforehand (20% in values, 50% in their differences, and 85% of those with the right sign). Its mean signed error is -9.8%, and its largest is 3.71 Å². Its differences between related molecules are 38% off, and 10 of the 11 that are clearly not zero have the right sign. On those 13, BEB on G₀W₀'s levels is off by 22.7%, and misses the limits too. On 7 more (alcohols, oxides of nitrogen and C2H2), which are too few to judge, the two are off by 12.5% and 20.6%, or 16.1% and 19.5% with a rough value for SiMe4.", "The rates, and the cross sections away from the peak, aren't checked.", "On 240 measured photoelectron bands up to 20 eV, of 50 small closed-shell molecules with no metal (matched in order), G₀W₀ is off by a mean of 0.24 eV (1.6%) and at most 1.0 eV, which passes the limit of 3% that was set beforehand. On 58 measured first bands of closed shells, many with heavy atoms, G₀W₀ is off by a mean of 0.15 eV (1.3%) and at most 0.5 eV, which passes the limit of 3% that was set beforehand. Radicals' aren't checked.", "On 16 measured polarisabilities (of hydrides, halides, three metallocenes and OsO4), ωB97M-V is off by a mean of 0.31 Å³ (3.6%), which passes the limit of 6% that was set beforehand, as do its trends. It had no case like this one, so this counts as unchecked."], "vertical_ionisation_energy_eV": {"ωB97M-V": 9.3, "PBE0-D3(BJ)": 8.96, "r²SCAN-D4": 8.71, "B2GP-PLYP-D3(BJ)": 9.21}, "Hartree–Fock_orbitals_[binding_eV,kinetic_eV,electrons]": [[10.3, 29.3, 6, "moved to the ionisation energy"], [12.9, 28.7, 2], [13.3, 27.4, 6], [13.6, 31.9, 4], [13.8, 28.1, 2], [14.1, 30.5, 2], [14.4, 29.1, 2], [15.3, 25.8, 6], [15.6, 25.8, 2], [16.5, 22.5, 6], [17.7, 21.1, 2], [22.4, 33.1, 6], [23.2, 30.1, 2], [27.3, 34.5, 6], [28.0, 30.9, 2], [305.1, 435.9, 16]], "BEB_cross_section_Å²": {"10 eV": 0.346, "12 eV": 1.37, "15 eV": 3.58, "20 eV": 9.49, "30 eV": 18.1, "50 eV": 25.0, "70 eV": 26.3, "100 eV": 25.3, "200 eV": 19.7, "500 eV": 11.4, "1000 eV": 6.85}, "its_peak": {"eV": 71, "Å²": 26.3}, "BEB_rate_coefficient_for_Maxwellian_electrons_m³_per_s": {"kT = 2 eV": {"value": 7.1e-16, "with_the_methods'_highest_and_lowest_ionisation_energies": [7.1e-16, 1e-15]}, "kT = 3 eV": {"value": 5.4e-15, "with_the_methods'_highest_and_lowest_ionisation_energies": [5.4e-15, 6.7e-15]}, "kT = 5 eV": {"value": 3.5e-14, "with_the_methods'_highest_and_lowest_ionisation_energies": [3.5e-14, 3.9e-14]}, "kT = 10 eV": {"value": 1.8e-13, "with_the_methods'_highest_and_lowest_ionisation_energies": [1.8e-13, 1.9e-13]}}, "on_G₀W₀'s_levels": {"G₀W₀_levels_[binding_eV,kinetic_eV,electrons,make-up]": [[9.7, 30.0, 6, "63% C 2p"], [12.1, 29.5, 2, "52% C 2p, 47% H 1s"], [12.5, 27.9, 6, "52% C 2p, 47% H 1s"], [12.7, 32.6, 4, "74% C 2p, 24% H 1s"], [13.1, 29.5, 4, "68% C 2p, 24% H 1s"], [13.5, 30.0, 2, "71% C 2p, 21% H 1s"], [14.4, 26.5, 6, "66% C 2p, 29% H 1s"], [14.6, 26.4, 2, "65% C 2p, 32% H 1s"], [15.4, 22.7, 6, "65% C 2p, 29% H 1s"], [16.1, 22.1, 2, "60% C 2p"], [19.9, 34.0, 6, "38% C 2s, 36% H 1s"], [20.6, 30.4, 2, "36% C 2s, 29% H 1s"], [23.8, 35.4, 6, "59% C 2s, 28% H 1s"], [24.3, 30.9, 2, "58% C 2s, 27% H 1s"], [279.2, 435.5, 16, "99% C 1s", "DFT's"]], "BEB_cross_section_Å²": {"10 eV": 0.124, "12 eV": 1.03, "15 eV": 4.01, "20 eV": 10.7, "30 eV": 20.3, "50 eV": 27.5, "70 eV": 28.7, "100 eV": 27.5, "200 eV": 21.3, "500 eV": 12.2, "1000 eV": 7.33}, "its_peak": {"eV": 69, "Å²": 28.7}, "BEB_rate_coefficient_for_Maxwellian_electrons_m³_per_s": {"kT = 2 eV": 6.7e-16, "kT = 3 eV": 5.7e-15, "kT = 5 eV": 3.8e-14, "kT = 10 eV": 2e-13}, "agreement": "Its first level, at 9.69 eV, is 4% above ωB97M-V's vertical ionisation energy without its spin–orbit shift. Its peak is 9% above that on Hartree–Fock's levels, and its rate at kT = 3 eV is 4% above theirs."}, "in_ωB97M-V": {"dipole_moment_D": 0.0, "mean_polarisability_Å³": 19.4}, "atoms_in_ωB97X-D3(BJ)_Å": "Ge 0.000 0.000 0.000; C 0.705 1.483 2.414; C 1.091 0.238 1.611; H -0.346 1.437 2.746; H 0.813 2.400 1.812; H 1.328 1.608 3.316; H 0.993 -0.668 2.232; H 2.150 0.286 1.308; C -2.181 -1.257 1.480; C -1.892 -0.115 0.502; H -1.611 -1.138 2.416; H -3.248 -1.313 1.751; H -1.900 -2.233 1.053; H -2.487 -0.233 -0.419; H -2.193 0.853 0.936; C 1.703 1.668 -1.686; C 0.258 1.526 -1.203; H 2.033 0.771 -2.236; H 1.836 2.532 -2.359; H 2.399 1.802 -0.841; H -0.067 2.440 -0.677; H -0.427 1.410 -2.060; C -0.229 -1.896 -2.209; C 0.543 -1.649 -0.910; H -1.313 -1.970 -2.024; H -0.080 -1.073 -2.927; H 0.083 -2.828 -2.709; H 0.405 -2.491 -0.211; H 1.627 -1.594 -1.108", "run_times": ["ωB97X-D3(BJ) relaxations of a neutral species, with its vibrations, and its single points in four functionals and with spin–orbit coupling, and its ions at that structure, its Hartree–Fock orbitals and its dipole in small fields, in PySCF (29 atoms): 1,295 s on 16 vCPUs (AMD EPYC).", "ωB97X-D3(BJ) single points of a neutral and its cation, with the neutral's Hartree–Fock orbitals and G0W0 levels, in PySCF (29 atoms): 394 s on 16 vCPUs (AMD EPYC)."]}